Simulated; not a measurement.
{"formula": "LaScIr2Ga2", "space_group": "P-3m1", "property": "electric field gradients and quadrupole couplings", "method": {"name": "r²SCAN", "program": "dft", "known_error": "These runs use's own PAW data, which differ from the ground state's."}, "notes": ["The gradients are for atoms at rest. Vzz is the tensor's principal value of largest size. A coupling is the size of eQVzz/h, for the isotope's tabulated quadrupole moment Q (Stone, IAEA, INDC(NDS)-0833, 2021).", "Spin–orbit coupling is left out, which can move the gradients at and beside Ir. In our tests it moved some heavy elements' by next to nothing, and Bi's in Bi₂Se₃ by over half."], "caution": "Some of these results are doubtful; see the notes after them.", "values": {"sites": {"La": {"Vzz_1e21_V_per_m2": -12.7, "asymmetry": 0.0, "isotope": "139La", "quadrupole_coupling_size_MHz": 63.5, "highest_NQR_line_MHz": 13.6}, "Sc": {"Vzz_1e21_V_per_m2": 0.19, "asymmetry": 0.0, "isotope": "45Sc", "quadrupole_coupling_size_MHz": 0.998, "highest_NQR_line_MHz": 0.214}, "Ir": {"Vzz_1e21_V_per_m2": 29.8, "asymmetry": 0.0, "Vzz_axis": "along c (towards a neighbouring Ga)", "isotope": "191Ir", "quadrupole_coupling_size_MHz": 588, "highest_NQR_line_MHz": 294}, "Ga": {"Vzz_1e21_V_per_m2": 12.3, "asymmetry": 0.0, "isotope": "69Ga", "quadrupole_coupling_size_MHz": 50.9, "highest_NQR_line_MHz": 25.5}}}, "structure": {"cell": {"a": 4.366, "c": 7.113}, "sites": [["La", "1a", 0, 0, 0], ["Sc", "1b", 0, 0, 0.5], ["Ir", "2d", "1/3", "2/3", 0.2995], ["Ga", "2d", "1/3", "2/3", 0.6942]], "relaxed_in": "r²SCAN", "starting_structure": "a calculated one from the Alexandria database"}, "ground_state": {"method": "r²SCAN", "program": "dft", "energy_above_hull_meV_per_atom": 48, "magnetic_order": "none"}, "notes_on_the_results": {"notes": ["By Löwdin's projections in the DFT code, Ir's d orbitals hold 8.14 electrons, and dxy + dx²−y² − (dxz + dyz)/2 − dz² is −0.06, with z along the axis of Vzz. These counts move charge from anions to cations, so they compare only between sites with like neighbours, and to about 0.03 electron. A positive imbalance makes Vzz more positive, but uneven p orbitals, which aren't counted, often outweigh it.", "The gradient at Ir is less sure than the known error says.", "At La, Sc and Ga, a coarser mesh of k-points may change the gradient by up to a quarter, or by 0.04 × 10²¹ V/m² where it is small.", "The remaining notes are on the crystal's structure and ground state.", "Started from a learned potential's guess instead, DFT relaxes the crystal into another form, with space group P-3m1 and 19.64 Å³ per atom, which is 5 meV per atom lower."]}, "run_times": {"this_property": ["r²SCAN single point with electric field gradients (6 atoms, 3,600 k-points): 67 s on 4 vCPUs (Intel Xeon).", "r²SCAN single point with electric field gradients on a coarser k-mesh as a check (6 atoms, 1,944 k-points): 25 s on 4 vCPUs (Intel Xeon).", "r²SCAN single point (6 atoms, 847 k-points): 21 s on 4 vCPUs (AMD EPYC).", "Together these used 7.5 vCPU-minutes."]}}